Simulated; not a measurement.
{"formula": "Sr2NiUO6", "space_group": "P2_1/c", "property": "altermagnetism and spin splitting", "method": {"name": "r²SCAN+U (U = 2.4 eV on Ni and 1 eV on uranium)", "program": "dft", "known_error": "Its classing of a given order agreed with a second analysis for all 137 antiferromagnets in our tests, and r²SCAN overstated the largest splitting by 40% in the one metal that we set against photoemission (Yang et al., arXiv:2405.12575)."}, "notes": ["These values belong to the calculated collinear order, which may well not be the real one, and another order would have others.", "A mean splitting is over a k-mesh with points where symmetry allows no splitting, which in our tests made it typically 5% too low, and can hide most of a small one.", "The remaining notes are on the crystal's structure and ground state.", "In our tests on oxides of divalent Mn or Ni, the gap in r²SCAN with a U was mostly too narrow, by up to 1.8 eV.", "With spin–orbit coupling a gap in r²SCAN+U is usually too narrow, so it needn't be nearer the real one than the gap without.", "r²SCAN+U can choose the wrong magnetic order, or give one to a crystal that really has none."], "values": {"is_altermagnet": true, "largest_spin_moment_within_a_sphere_μB": 1.69, "wave_type": "d", "mean_splitting_in_the_top_1_eV_of_filled_states_eV": 0.014, "mean_splitting_in_the_bottom_1_eV_of_empty_states_eV": 0.004, "largest_splitting_in_those_filled_states_eV": 0.095, "is_clearly_below_other_sorts_of_order": false, "best_other_order_less_best_altermagnet_meV_per_magnetic_atom": -0.1}, "structure": {"cell": {"a": 5.776, "b": 5.791, "c": 9.968, "beta": 125.13}, "sites": [["Sr", "4e", 0.2412, 0.0319, 0.7482], ["Ni", "2a", 0, 0, 0], ["U", "2d", 0.5, 0, 0.5], ["O", "4e", 0.1795, 0.2144, 0.4638], ["O", "4e", 0.2472, 0.7165, 0.4616], ["O", "4e", 0.322, 0.0157, 0.2504]], "relaxed_in": "r²SCAN+U (U = 2.4 eV on Ni and 1 eV on uranium)", "starting_structure": "a calculated one from the Materials Project"}, "ground_state": {"method": "r²SCAN+U", "program": "dft", "energy_above_hull_meV_per_atom": 23, "magnetic_order": "antiferromagnetic"}, "notes_on_the_results": {"notes": ["In the calculated order, spins are opposed in 2/3 of the Ni–Ni pairs at 5.78 Å and in none at 8.15 Å. The real crystal's pattern can be another.", "It is an altermagnet, of d-wave type. No translation or inversion takes one spin's atoms to the other's, but a twofold screw rotation does. So the two spins' bands are split, with a sign that changes across two surfaces through Γ. Of the orders that were searched, the best that isn't an altermagnet lies within 0.5 meV per Ni of it, which is too close to rank. That compares the best order of each sort on the structure and k-points of the search's rougher runs, and so leaves out what each gains by relaxing. The two oppose about the same shares of the near pairs of spins, so a list of orders by those shares may show them as one. An order that alternates from cell to cell is no altermagnet. For each of the 7 distinct ways to double the cell, the one that is most like this order was also run, with no atom moved from this order's own relaxed structure. The lowest of those, which alternates across the (1 1 −1) planes, lies within 0.5 meV per Ni of it, which is too close to rank. The energy that is given for the best other order counts the lowest of the doubled cells too.", "The splittings leave out spin–orbit coupling, and are between each band and the same band of the other spin at its k-point. The largest splitting found in the top 1 eV of the filled states is 0.095 eV, between −0.99 and −0.90 eV from the valence top, at a point near k = (0.2, 0.4, 0.3). Bands are paired in order of energy, which understates a splitting where they cross. Here k is in the reciprocal axes of the conventional cell."]}, "run_times": {"this_property": ["r²SCAN+U single point, 8 runs (spin-polarised): from 30 s (20 atoms, 64 k-points) to 84 s (40 atoms, 32 k-points) on 16 vCPUs (AMD EPYC), summing to 7.8 min."]}}